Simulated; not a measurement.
{"formula": "ScIr4Al3", "space_group": "P4/mmm", "property": "electric field gradients and quadrupole couplings", "method": {"name": "r²SCAN", "program": "dft", "known_error": "These runs use's own PAW data, which differ from the ground state's."}, "notes": ["The gradients are for atoms at rest. Vzz is the tensor's principal value of largest size. A coupling is the size of eQVzz/h, for the isotope's tabulated quadrupole moment Q (Stone, IAEA, INDC(NDS)-0833, 2021). A site's number counts its element's sites in the structure's order.", "Spin–orbit coupling is left out, which can move the gradients at and beside Ir. In our tests it moved some heavy elements' by next to nothing, and Bi's in Bi₂Se₃ by over half."], "caution": "Some of these results are doubtful; see the notes after them.", "structure": {"cell": {"a": 4.291, "c": 6.148}, "sites": [["Sc", "1a", 0, 0, 0], ["Ir", "4i", 0, 0.5, 0.2606], ["Al", "1b", 0, 0, 0.5], ["Al", "1c", 0.5, 0.5, 0], ["Al", "1d", 0.5, 0.5, 0.5]], "relaxed_in": "r²SCAN", "starting_structure": "a calculated one from the Alexandria database"}, "values": {"sites": {"Sc": {"Vzz_1e21_V_per_m2": 0.19, "asymmetry": 0.0, "isotope": "45Sc", "quadrupole_coupling_size_MHz": 0.996, "highest_NQR_line_MHz": 0.213}, "Ir": {"Vzz_1e21_V_per_m2": -3.17, "asymmetry": 0.31, "Vzz_axis": "at right angles to c", "isotope": "191Ir", "quadrupole_coupling_size_MHz": 62.5, "highest_NQR_line_MHz": 31.7}, "Al1": {"Vzz_1e21_V_per_m2": -1.01, "asymmetry": 0.0, "isotope": "27Al", "quadrupole_coupling_size_MHz": 3.57, "highest_NQR_line_MHz": 1.07}, "Al2": {"Vzz_1e21_V_per_m2": 1.06, "asymmetry": 0.0, "isotope": "27Al", "quadrupole_coupling_size_MHz": 3.75, "highest_NQR_line_MHz": 1.12}, "Al3": {"Vzz_1e21_V_per_m2": -0.02}}}, "ground_state": {"method": "r²SCAN", "program": "dft", "energy_above_hull_meV_per_atom": 0, "magnetic_order": "none"}, "notes_on_the_results": {"notes": ["By Löwdin's projections in the DFT code, Ir's d orbitals hold 8.16 electrons, and dxy + dx²−y² − (dxz + dyz)/2 − dz² is −0.01, with z along the axis of Vzz. These counts move charge from anions to cations, so they compare only between sites with like neighbours, and to about 0.03 electron. A positive imbalance makes Vzz more positive, but uneven p orbitals, which aren't counted, often outweigh it.", "The gradient at Ir is less sure than the known error says.", "At Sc, Al1, Al2 and Al3, a coarser mesh of k-points may change the gradient by up to a quarter, or by 0.04 × 10²¹ V/m² where it is small.", "At Al3 the asymmetry comes out as 0.00, and 27Al's coupling and highest NQR line as 0.085 and 0.026 MHz. Only Vzz is given as a value, and it shows only that the gradient is near zero, since in a metal so small a one may be mostly the k-mesh's noise."]}, "run_times": {"this_property": ["r²SCAN single point with electric field gradients (8 atoms, 3,528 k-points): 83 s on 4 vCPUs (Intel Xeon).", "r²SCAN single point with electric field gradients on a coarser k-mesh as a check (8 atoms, 1,694 k-points): 19 s on 4 vCPUs (Intel Xeon).", "r²SCAN single point (8 atoms, 768 k-points): 14 s on 4 vCPUs (AMD EPYC).", "Together these used 7.7 vCPU-minutes."]}}